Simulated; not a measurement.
{"formula": "CsLaMo2O8", "space_group": "P-3m1", "property": "spin–orbit splittings at the band edges", "method": {"name": "r²SCAN with spin–orbit coupling", "program": "dft", "known_error": "In our tests on 11 semiconductors with no atom heavier than tellurium, r²SCAN's split-off energies were typically 5% under the measured ones (in Carrier and Wei, arXiv:cond-mat/0403409), while its gaps are usually too narrow, and its spin splittings have had only one test against measurement (Sakano et al., arXiv:1205.3005)."}, "notes": ["The bands, and so the gap, were made self-consistent with spin–orbit coupling, with no atom moved.", "The crystal has an inversion, which with time reversal keeps every level twofold, so no band's spins are split.", "The remaining notes are on the crystal's structure and ground state.", "In a wide-gap oxide of Ti, V, Nb, Ta, Mo or W, the gap in r²SCAN is typically 0 to 15% below the measured edge of absorption, by our tests."], "values": {"r²SCAN_gap_without_the_coupling_eV": 4.61, "r²SCAN_gap_with_the_coupling_eV": 4.58, "valence_top_at": "M", "conduction_bottom_at": "Γ", "valence_spin_splitting_meV": 0, "valence_spin_splitting_coefficient_α_eV_Å": 0, "conduction_spin_splitting_meV": 0, "conduction_spin_splitting_coefficient_α_eV_Å": 0}, "structure": {"cell": {"a": 6.15, "c": 8.357}, "sites": [["Cs", "1a", 0, 0, 0], ["La", "1b", 0, 0, 0.5], ["Mo", "2d", "1/3", "2/3", 0.2497], ["O", "2d", "1/3", "2/3", 0.0437], ["O", "6i", 0.1751, 0.8249, 0.3193]], "relaxed_in": "r²SCAN", "starting_structure": "a calculated one from the Open Quantum Materials Database"}, "ground_state": {"method": "r²SCAN", "program": "dft", "energy_above_hull_meV_per_atom": 45, "magnetic_order": "none"}, "notes_on_the_results": {"notes": ["Without the coupling, neither edge is a threefold level that lies clear of the other bands, so no split-off energy is given.", "The remaining notes are on the crystal's structure and ground state.", "The crystal lies 45 meV per atom above another structure of this formula, one from our own calculations in space group P4/nnc."]}, "run_times": {"this_property": ["r²SCAN+SOC single point with band energies (12 atoms, 36 k-points, with a search for the band edges over many further k-points): 8 s on 16 vCPUs (AMD EPYC)."]}}